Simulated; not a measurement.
{"formula": "PaHCl2", "space_group": "P6_3/mmc", "property": "electric field gradients and quadrupole couplings", "method": {"name": "r²SCAN+rVV10", "program": "dft", "known_error": "In our tests on 74 crystals, none a known magnet or with a U, 83 quadrupole couplings lay typically 10% from the measured ones, but small ones can be far off, and in four salts with nearly degenerate d orbitals Fe's Mössbauer splittings were mostly 1.6 to 3 times too large."}, "notes": ["The gradients are for atoms at rest. Vzz is the tensor's principal value of largest size. A coupling is the size of eQVzz/h, for the isotope's tabulated quadrupole moment Q (Stone, IAEA, INDC(NDS)-0833, 2021).", "Spin–orbit coupling is left out, which can move the gradients at and beside Pa. In our tests it moved some heavy elements' by next to nothing, and Bi's in Bi₂Se₃ by over half.", "The gradients are those of the magnetic state, whose order, uneven filling of the orbitals or slight distortion can give a site a gradient or an asymmetry that the structure's symmetry forbids. Where it makes a site's atoms differ, the largest is given. An NQR line leaves out the hyperfine field of that order, which would split it.", "Our tests had no ²H.", "The remaining notes are on the crystal's structure and ground state.", "Few compounds of Pa have been made, so a missing competing phase is likelier than usual.", "A partly filled 5f shell has several states in r²SCAN, and a calculation can end in one that is up to 0.1 eV per atom above the lowest, with another gap and another ranking of the magnetic orders. In our tests, r²SCAN's volumes for metals with moments on uranium, plutonium or americium ran from 6% too small to 15% too large.", "The ground state's moments on protactinium are the spins alone, without the orbital moments that spin–orbit coupling brings. The real moments on protactinium, and their order, may be quite different, and in many such metals they vanish.", "DFT can miss strong correlation in the 5f bands of protactinium, so the real states at the Fermi level may be quite different.", "Without a U, r²SCAN+rVV10 can turn an insulating oxide or halide with moments into a metal.", "r²SCAN+rVV10 can give a metal moments that are too large, or that the real one lacks, and can choose the wrong order."], "caution": "Some of these results are doubtful; see the notes after them.", "values": {"sites": {"Pa": {"Vzz_1e21_V_per_m2": null}, "H": {"Vzz_1e21_V_per_m2": -0.51, "asymmetry": 0.0, "isotope": "2H", "quadrupole_coupling_size_MHz": 0.035, "highest_NQR_line_MHz": 0.027}, "Cl": {"Vzz_1e21_V_per_m2": -0.6, "asymmetry": 0.0, "Vzz_axis": "along c", "isotope": "35Cl", "quadrupole_coupling_size_MHz": 1.19, "highest_NQR_line_MHz": 0.597}}}, "structure": {"cell": {"a": 3.798, "c": 13.306}, "sites": [["Pa", "2b", 0, 0, 0.25], ["H", "2c", "1/3", "2/3", 0.25], ["Cl", "4f", "1/3", "2/3", 0.6088]], "relaxed_in": "r²SCAN+rVV10", "starting_structure": "a calculated one from the Alexandria database"}, "ground_state": {"method": "r²SCAN+rVV10", "program": "dft", "energy_above_hull_meV_per_atom": 0, "magnetic_order": "ferromagnetic", "kind_of_order_is_decided_in_this_method": false}, "notes_on_the_results": {"notes": ["In 10²¹ V/m², Vzz comes out as +33.3 (asymmetry 0.00) at Pa. That isn't given as a value, since the f shell may be partly filled, and this calculation can't be relied on for which of its orbitals are filled.", "By Löwdin's projections, Cl's p orbital along the axis of Vzz holds 1.77 electrons, and the two across it 1.76 each on average. These counts move charge from anions to cations, so they compare only between sites with like neighbours, and to about 0.03 electron. In our tests an imbalance of under 0.2 electron followed the gradient poorly.", "At H, a coarser mesh of k-points may change the gradient by up to a quarter, or by 0.04 × 10²¹ V/m² where it is small.", "The remaining notes are on the crystal's structure and ground state.", "The magnetic order is undecided, since the lowest states are too close to rank with confidence."]}, "run_times": {"this_property": ["r²SCAN+rVV10 single point with electric field gradients, 2 runs (8 atoms, spin-polarised): 13 s (1,445 k-points) and 22 s (3,388 k-points) on 16 vCPUs (AMD EPYC).", "r²SCAN+rVV10 single point (8 atoms, 676 k-points, spin-polarised): 22 s on 16 vCPUs (Intel Xeon).", "Together these used 15 vCPU-minutes."]}}